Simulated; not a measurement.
{"formula": "La3AuS6", "space_group": "P-1", "property": "electric field gradients and quadrupole couplings", "method": {"name": "r²SCAN+rVV10", "program": "dft", "known_error": "These runs use's own PAW data, which differ from the ground state's."}, "notes": ["The gradients are for atoms at rest. Vzz is the tensor's principal value of largest size. A coupling is the size of eQVzz/h, for the isotope's tabulated quadrupole moment Q (Stone, IAEA, INDC(NDS)-0833, 2021). A site's number counts its element's sites in the structure's order.", "Spin–orbit coupling is left out, which can move the gradients at and beside Au. In our tests it moved some heavy elements' by next to nothing, and Bi's in Bi₂Se₃ by over half.", "The remaining notes are on the crystal's structure and ground state.", "The gap in r²SCAN+rVV10 is typically 20 to 30% too narrow, by our tests."], "caution": "Some of these results are doubtful; see the notes after them.", "values": {"sites": {"La1": {"Vzz_1e21_V_per_m2": 16.0, "asymmetry": 0.22, "isotope": "139La", "quadrupole_coupling_size_MHz": 79.8, "highest_NQR_line_MHz": 17.0}, "La2": {"Vzz_1e21_V_per_m2": 5.64, "asymmetry": 0.98, "isotope": "139La", "quadrupole_coupling_size_MHz": 28.1, "highest_NQR_line_MHz": 5.4}, "Au": {"Vzz_1e21_V_per_m2": 19.6, "asymmetry": 0.46, "Vzz_axis": "at 90° to its shortest bond (to S)", "isotope": "197Au", "quadrupole_coupling_size_MHz": 260, "highest_NQR_line_MHz": 134}, "S1": {"Vzz_1e21_V_per_m2": 15.5, "asymmetry": 0.2, "isotope": "33S", "quadrupole_coupling_size_MHz": 26.0, "highest_NQR_line_MHz": 13.1}, "S2": {"Vzz_1e21_V_per_m2": 15.3, "asymmetry": 0.09, "isotope": "33S", "quadrupole_coupling_size_MHz": 25.7, "highest_NQR_line_MHz": 12.9}, "S3": {"Vzz_1e21_V_per_m2": 1.71, "asymmetry": 0.86, "isotope": "33S", "quadrupole_coupling_size_MHz": 2.87, "highest_NQR_line_MHz": 1.6}}}, "structure": {"cell": {"a": 4.56, "b": 6.852, "c": 8.457, "alpha": 92.13, "beta": 103.13, "gamma": 95.32}, "sites": [["La", "1a", 0, 0, 0], ["La", "2i", 0.3675, 0.4611, 0.7233], ["Au", "1b", 0, 0, 0.5], ["S", "2i", 0.1406, 0.2913, 0.3771], ["S", "2i", 0.1724, 0.8114, 0.307], ["S", "2i", 0.4633, 0.7421, 0.9856]], "relaxed_in": "r²SCAN+rVV10", "starting_structure": "a calculated one from the Open Quantum Materials Database"}, "ground_state": {"method": "r²SCAN+rVV10", "program": "dft", "energy_above_hull_meV_per_atom": 112, "magnetic_order": "none"}, "notes_on_the_results": {"notes": ["By Löwdin's projections in the DFT code, Au's d orbitals hold 9.36 electrons, and dxy + dx²−y² − (dxz + dyz)/2 − dz² is −0.45, with z along the axis of Vzz. These counts move charge from anions to cations, so they compare only between sites with like neighbours, and to about 0.03 electron. A positive imbalance makes Vzz more positive, but uneven p orbitals, which aren't counted, often outweigh it.", "The gradient at Au is less sure than the known error says. Those of linear gold(I) were 11 to 38% too small, and those of square-planar gold(III) up to 1.9 mm/s off, most of all where the measured one is near zero.", "Where the asymmetry is near 1, Vzz's sign and axis say little."]}, "run_times": {"this_property": ["r²SCAN+rVV10 single point with electric field gradients (10 atoms, 162 k-points): 26 s on 4 vCPUs (Intel Xeon).", "r²SCAN+rVV10 single point (10 atoms, 162 k-points): 16 s on 16 vCPUs (AMD EPYC).", "Together these used 6.0 vCPU-minutes."]}}